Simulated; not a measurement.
{"formula": "CaMgO2", "space_group": "Pmmn", "property": "infrared spectrum", "method": {"name": "r²SCAN, from the harmonic vibrations at Γ and the Born charges", "program": "dft", "known_error": "In our tests of r²SCAN on 200 measured infrared and Raman lines of 41 crystals, half of the frequencies were within 1.6% and nine in ten within 7%, soft ones worst, but no intensity was compared with a measurement."}, "notes": ["By symmetry, the optical modes are 4Ag + 4B2g + 4B3g, seen in Raman spectra alone; and 3B1u + 3B2u + 3B3u, seen in infrared spectra alone.", "Only a few kinds of bond are examined in naming a mode's motion, so it may also stretch others.", "The lines are at their harmonic, transverse frequencies. Stability away from Γ wasn't calculated. Intensities are areas, averaged over directions and for a mole of the formula as it's written. A relative one has the largest as 100, and is null where symmetry forbids the line. Brackets give the direction of the field that is absorbed. Only the main shares of the kinetic energy are given.", "The remaining notes are on the crystal's structure and ground state.", "The gap in r²SCAN is typically 20 to 30% too narrow, by our tests."], "values": {"infrared_active_lines": 9, "strongest_line_cm-1": 327, "its_intensity_km_per_mol": 818, "total_intensity_km_per_mol": 2675, "highest_polar_longitudinal_frequency_cm-1": 656, "lines": [{"frequency_cm-1": 102, "symmetry": "B2u (∥ b)", "relative_intensity": 59, "raman_active": false, "kinetic_energy": "O 59%, Mg 41%", "motion": "stretches Mg–O"}, {"frequency_cm-1": 178, "symmetry": "B3g", "relative_intensity": null, "raman_active": true, "kinetic_energy": "Mg 74%, O 18%", "motion": "stretches Mg–O"}, {"frequency_cm-1": 191, "symmetry": "B2g", "relative_intensity": null, "raman_active": true, "kinetic_energy": "Ca 88%"}, {"frequency_cm-1": 214, "symmetry": "B3u (∥ a)", "relative_intensity": 0, "raman_active": false, "kinetic_energy": "Mg 52%, Ca 42%"}, {"frequency_cm-1": 230, "symmetry": "Ag", "relative_intensity": null, "raman_active": true, "kinetic_energy": "Ca 63%, Mg 21%, O 16%"}, {"frequency_cm-1": 246, "symmetry": "B2g", "relative_intensity": null, "raman_active": true, "kinetic_energy": "Mg 58%, O 41%"}, {"frequency_cm-1": 263, "symmetry": "B3u (∥ a)", "relative_intensity": 50, "raman_active": false, "kinetic_energy": "O 83%", "motion": "stretches Mg–O"}, {"frequency_cm-1": 268, "symmetry": "B2u (∥ b)", "relative_intensity": 4, "raman_active": false, "kinetic_energy": "Ca 45%, Mg 33%, O 23%"}, {"frequency_cm-1": 280, "symmetry": "B3g", "relative_intensity": null, "raman_active": true, "kinetic_energy": "Ca 61%, O 38%"}, {"frequency_cm-1": 283, "symmetry": "B2g", "relative_intensity": null, "raman_active": true, "kinetic_energy": "O 57%, Mg 38%", "motion": "stretches Mg–O"}, {"frequency_cm-1": 327, "symmetry": "B1u (∥ c)", "relative_intensity": 100, "raman_active": false, "kinetic_energy": "O 68%, Ca 24%", "motion": "stretches Mg–O"}, {"frequency_cm-1": 351, "symmetry": "Ag", "relative_intensity": null, "raman_active": true, "kinetic_energy": "O 71%, Ca 23%"}, {"frequency_cm-1": 363, "symmetry": "B1u (∥ c)", "relative_intensity": 0, "raman_active": false, "kinetic_energy": "Mg 49%, Ca 31%, O 19%"}, {"frequency_cm-1": 383, "symmetry": "Ag", "relative_intensity": null, "raman_active": true, "kinetic_energy": "Mg 66%, O 29%", "motion": "stretches Mg–O"}, {"frequency_cm-1": 400, "symmetry": "B3u (∥ a)", "relative_intensity": 56, "raman_active": false, "kinetic_energy": "O 78%, Mg 19%", "motion": "stretches Mg–O"}, {"frequency_cm-1": 406, "symmetry": "B3g", "relative_intensity": null, "raman_active": true, "kinetic_energy": "O 57%, Ca 30%"}, {"frequency_cm-1": 418, "symmetry": "B2g", "relative_intensity": null, "raman_active": true, "kinetic_energy": "O 91%", "motion": "stretches Mg–O"}, {"frequency_cm-1": 432, "symmetry": "B2u (∥ b)", "relative_intensity": 49, "raman_active": false, "kinetic_energy": "O 85%"}, {"frequency_cm-1": 481, "symmetry": "B3g", "relative_intensity": null, "raman_active": true, "kinetic_energy": "O 88%"}, {"frequency_cm-1": 541, "symmetry": "Ag", "relative_intensity": null, "raman_active": true, "kinetic_energy": "O 83%"}, {"frequency_cm-1": 546, "symmetry": "B1u (∥ c)", "relative_intensity": 9, "raman_active": false, "kinetic_energy": "O 80%, Mg 17%"}]}, "structure": {"origin_choice": 2, "cell": {"a": 3.148, "b": 4.598, "c": 6.398}, "sites": [["Ca", "2a", 0.25, 0.25, 0.1347], ["Mg", "2a", 0.25, 0.25, 0.6162], ["O", "2b", 0.25, 0.75, 0.147], ["O", "2b", 0.25, 0.75, 0.6022]], "relaxed_in": "r²SCAN", "starting_structure": "a calculated one from the Open Quantum Materials Database"}, "ground_state": {"method": "r²SCAN", "program": "dft", "energy_above_hull_meV_per_atom": 95, "magnetic_order": "none"}, "notes_on_the_results": {"notes": ["The Born charges, as means over directions and each element's atoms, are 2.32 for Ca, 2.07 for Mg and −2.20 for O."]}, "run_times": {"this_property": ["r²SCAN DFPT Γ-point phonons, permittivity and Born charges with their ground state (8 atoms, 96 k-points, further k-points of its own for the field's response): 12 s on 16 vCPUs (AMD EPYC)."]}}